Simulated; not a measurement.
{"formula": "LiDyP4O12", "space_group": "C2/c", "property": "surface energy and band edges", "of": {"face": "(0 0 1)", "termination": "O, with 2 O at 0.30 Å beneath it as cut"}, "method": {"name": "r²SCAN on a slab, with HSE06 for the band edges that are marked so", "program": "our DFT code", "known_error": "In our tests on ten faces, ionisation energies were on average 0.4 eV off in HSE06 and 0.8 in r²SCAN, and up to 1.1 and 1.7 too low (MgO), and seven faces' affinities 0.3 and 0.4 eV off on average, and up to 0.9 and 1.2; the surface energy is untested."}, "notes": ["The band edges are the crystal's own, and leave out the face's states in the gap.", "The band edges leave out the 4f levels of Dy, which may really lie in the gap and set the ionisation energy or the affinity.", "The slab is bare and stoichiometric. A learned potential (PET-OMat) chose its cut and starting positions, from which r²SCAN relaxed it, with its middle held. A reconstruction may have been missed.", "The remaining notes are on the crystal's structure and ground state.", "Dy is calculated as trivalent, with its 4f electrons held in the core, so their moment and levels are left out. Its PAW file is pslibrary's, regenerated with an added f projector that was set by agreement with VASP.", "The gap in r²SCAN is usually too narrow, but the 4f levels that are left out, above all Pr's and Tb's, can really lie inside a wide gap, and make the real one narrower still."], "caution": "Some of these results are doubtful; see the notes after them.", "structure": {"cell": {"a": 16.247, "b": 7.015, "c": 9.567, "beta": 126.1}, "sites": [["Li", "4e", 0, 0.207, 0.25], ["Dy", "4e", 0, 0.7037, 0.25], ["P", "8f", 0.1372, 0.052, 0.1595], ["P", "8f", 0.1459, 0.3504, 0.597], ["O", "8f", 0.0647, 0.0028, 0.2025], ["O", "8f", 0.0698, 0.4167, 0.416], ["O", "8f", 0.1128, 0.2165, 0.0428], ["O", "8f", 0.128, 0.3842, 0.7303], ["O", "8f", 0.1563, 0.1257, 0.579], ["O", "8f", 0.2451, 0.0778, 0.3423]], "relaxed_in": "r²SCAN", "starting_structure": "a measured one from the Crystallography Open Database", "slab": {"atoms": 108, "thickness_A": 23.2, "surface_cell": {"a": 7.01, "b": 8.85, "gamma": 113.4}}}, "values": {"surface_energy_J_per_m2": 0.78, "ionisation_energy_eV": 8.24, "electron_affinity_eV": 1.32, "ionisation_energy_hse06_eV": 9.11, "electron_affinity_hse06_eV": 1.0, "gap_at_face_eV": 6.32, "filled_surface_states_above_valence_top_eV": 0.26, "empty_surface_states_below_conduction_bottom_eV": 0.34, "tensile_surface_stress_averaged_over_directions_N_per_m": -0.2, "outer_atoms_move_out_from_slab_middle_A": {"O": -0.06}}, "ground_state": {"method": "r²SCAN", "program": "our DFT code", "energy_above_hull_meV_per_atom": 0, "magnetic_order_without_4f_moments": "none"}, "notes_on_the_results": {"notes": ["Relaxing forms new P–O bonds of 1.52 Å in place of severed ones.", "It moves O atoms by up to 2.2 Å, so the values are of a face that has rearranged, and may no longer end as it was cut.", "The gap is wider than any in our tests, so the band edges may be off by more than in those.", "The cut breaks 3.5 Dy–O (2.34 Å) and 3.5 P–O (1.49 Å) bonds per nm², besides 3.5 Li–O (2.69 Å) contacts, for the two new faces together.", "Another cut of this face gives 0.8 J/m²."]}, "run_times": {"this_property": ["The learned potential PET-OMat, first guess at the structure, which DFT may not use (36 atoms): 9 s on 4 vCPUs (AMD EPYC).", "The learned potential PET-OMat, screening and relaxations of candidate slabs, 4 runs: from 3.0 min (at most 128 atoms, 1 face) to 17 min (at most 128 atoms, 12 faces) on 16 vCPUs (AMD EPYC), summing to 34 min.", "Our DFT code, r²SCAN relaxation in a fixed cell, 8 runs (cell with vacuum): from 39 s (72 atoms, 6 k-points, 7 steps) to 1.9 min (108 atoms, 6 k-points, 8 steps) on 16 vCPUs, summing to 9.9 min.", "Our DFT code, r²SCAN single point, 15 runs: from 10 s (72 atoms, 4 k-points, cell with vacuum) to 61 s (108 atoms, 9 k-points, cell with vacuum) on 16 vCPUs, summing to 6.5 min.", "Our DFT code, r²SCAN single point with band energies, 4 runs (108 atoms, 9 k-points, bands at 20 k-points, cell with vacuum): 83 s to 2.1 min each on 16 vCPUs (Intel Xeon), summing to 6.9 min.", "Our DFT code, r²SCAN single point with band energies, 2 runs (36 atoms, bands at 1 k-point): 23 s (3×3×3 k-mesh) and 26 s (16 k-points) on 4 vCPUs (Intel Xeon).", "Our DFT code, HSE06 single point with band energies (36 atoms, 16 k-points, bands at 1 k-point): 3.6 min on 16 vCPUs (Intel Xeon).", "Our DFT code, HSE06 single point, 4 runs (72 atoms, 4 k-points, cell with vacuum): 28 to 99 min each on 16 vCPUs (Intel Xeon), summing to 5.0 h.", "Together these used 97 vCPU-hours.", "These runs were for 4 cuts of its faces together."]}}